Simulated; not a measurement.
{"formula": "Na3OsH7", "space_group": "P4_2/mnm", "property": "lattice thermal conductivity", "of": {"temperature_K": 600}, "method": {"name": "the phonons' Boltzmann equation with three-phonon, four-phonon and isotope scattering, and wave-like tunnelling between branches, on forces from r²SCAN", "program": "The DFT code, phono3py 4.13 and FourPhonon 1.3, with our own scripts for the force constants", "known_error": "In our tests near 300 K, some in PBEsol, crystals that were too anharmonic for this method or had imaginary modes came out at 0.3 to 4 times the measured value."}, "notes": ["The crystal is taken as perfectly ordered, and any mixing of its elements on one kind of site, as in a solid solution, would usually lower the conductivity, and greatly if their masses differ widely.", "An element's sites are numbered in the order in which the structure lists them.", "Wavevectors q are in the reciprocal axes of the conventional cell.", "The values leave out spin–orbit coupling.", "The remaining notes are on the crystal's structure and ground state.", "The gap in r²SCAN is typically 20 to 30% too narrow, by our tests.", "With spin–orbit coupling a gap in r²SCAN is usually too narrow, so it needn't be nearer the real one than the gap without."], "caution": "Some of these results are doubtful; see the notes after them.", "values": {"conductivity_W_per_m_K": null}, "structure": {"cell": {"a": 9.504, "c": 5.251}, "sites": [["Na", "4f", 0.117, 0.117, 0], ["Na", "8i", 0.2003, 0.4669, 0], ["Os", "4g", 0.2014, 0.7986, 0], ["H", "4g", 0.3256, 0.6744, 0], ["H", "8i", 0.0684, 0.675, 0], ["H", "8j", 0.2586, 0.2586, 0.2029], ["H", "8j", 0.3972, 0.3972, 0.3033]], "relaxed_in": "r²SCAN", "starting_structure": "a calculated one from the Materials Project"}, "ground_state": {"method": "r²SCAN", "program": "dft", "energy_above_hull_meV_per_atom": 0, "magnetic_order": "none"}, "notes_on_the_results": {"notes": ["The conductivity isn't settled, since at 600 K the calculated widths of its phonons are on average 36.4% of their frequencies, counting none as over 100%, and we trust this perturbation theory only up to 8%. Without four-phonon scattering, whose calculated rates are unsure once they are so high, the mean width would be 9.7%. The fitted force constants give no imaginary phonon.", "The solution itself came to 0.94 W/(m K), as a mean over directions. That and the figures below may be far off, and count as no values. In our tests, crystals that were too anharmonic mostly came out at 0.4 to 0.9 times their measured conductivities, but CuI at 4 times. The force constants were fitted to the forces in 32 randomly displaced supercells, with Born charges found by perturbation theory with r²SCAN.", "By direction, the solution came to 0.85 W/(m K) in the plane of a and b, and 1.11 along c.", "The heat capacity is 2.83 MJ/(m³ K). In displacements as large as classical thermal motion's, the cubic forces are 29% of the harmonic ones. The strongest bonds set that figure, which says little of a loosely held atom. Over all the modes, most of which carry little heat, the phonons' widths are on average 36.4% of their frequencies, and would be 9.7% without four-phonon scattering. Four-phonon collisions make 46% of the scattering of those that carry the heat.", "Half of the heat is carried by phonons below 48 cm⁻¹, and nine tenths below 167, in a spectrum that reaches 2182 and whose widest gap runs from 1070 to 1517. Half is carried by free paths of over 2.1 nm, in modes that hold 1.1% of the heat capacity. Half is carried by phonons that are faster than 1.9 km/s, and half by those that live longer than 1.1 ps. These medians follow whichever modes still carry the heat, so more scattering can raise them.", "By frequency, in steps of 25 cm⁻¹ from zero, the shares of the heat are 6, 49, 24, 6, 2, 2, 2, 3, 1 and 2%, with 3% above 250. By branch, counted from the lowest at each wavevector, the first 6 carry 22, 20, 8, 14, 4 and 2%, and the other 126 together 30%.", "These are the 8 modes with the largest shares of the heat on this mesh of 63 wavevectors, each with its number of equivalent wavevectors, its frequency, speed and lifetime, and their joint share: branch 4 at q = (0, 0, 1/7), ×2, 36 cm⁻¹, 3.8 km/s, 3.9 ps, 9.5%; branch 1 at q = (1/3, 0, 1/7), ×8, 30 cm⁻¹, 1.9 km/s, 3.0 ps, 8.8%; branch 2 at q = (1/3, 0, 1/7), ×8, 36 cm⁻¹, 2.1 km/s, 1.5 ps, 5.5%; branch 2 at q = (1/3, 0, 0), ×4, 25 cm⁻¹, 2.0 km/s, 2.2 ps, 4.6%; branch 7 at q = (1/3, 1/3, 0), ×4, 56 cm⁻¹, 2.4 km/s, 1.8 ps, 4.5%; branch 2 at q = (1/3, 1/3, 1/7), ×8, 46 cm⁻¹, 2.3 km/s, 1.1 ps, 4.3%; branch 1 at q = (1/3, 0, 0), ×4, 23 cm⁻¹, 1.8 km/s, 2.3 ps, 4.0%; branch 2 at q = (1/3, 0, 2/7), ×8, 49 cm⁻¹, 1.7 km/s, 1.6 ps, 3.0%. The modes nearest Γ also stand for the longer waves that the mesh misses, so their shares, and those of the lowest frequencies, depend on the mesh. The four-phonon rates are sampled at random, so the lifetime and share of a mode that is scattered mostly that way can be far off.", "It would be 49% higher without four-phonon scattering, the same with one isotope of each element, and 1% higher by relaxation times. Tunnelling between modes gives 76% of it, or 0.72 W/(m K), which is left out of the shares of the heat above. Our own correction for the longest sound waves, which phono3py's mesh samples poorly, gives 4% of the conductivity. In grains of 100 nm, whose walls scatter every phonon, it is 0.93 W/(m K), or 99% as much. That includes 0.72 W/(m K) of tunnelling, which was calculated again with the walls' scattering added to the modes' widths. Of the heat in those grains, tunnelling aside, half is carried below 49 cm⁻¹ and nine tenths below 170, and the lowest three branches carry 51%. With tunnelling, the conductivity within such a grain is 0.85 W/(m K) along a, 0.85 along b and 1.10 along c. Tunnelling isn't calculated again for the mean values without four-phonon scattering and with one isotope of each element, but is held at 0.72 W/(m K).", "By the fitted force constants, the lowest optical mode at Γ is 22 cm⁻¹, moving the atoms mostly perpendicular to c, with 74% of its kinetic energy on Os and 24% on Na (16% on Na2); and the lowest mode of the waves that double the cell, at X, is 32 cm⁻¹, moving the atoms mostly perpendicular to c, with 73% of its kinetic energy on Os and 24% on Na (17% on Na2). Under 40 cm⁻¹ the fit can be off by tens of cm⁻¹, and can hide a weak instability. A mode can be low because its atoms are heavy, so these shares needn't show which atom is held most loosely.", "At 600 K its phonons are strongly damped. Heat then also shifts their frequencies, which is left out, and can change the value by a third or more. The widths and the four-phonon share may be too high, and the conductivity too low, since the crystal has stiff bonds, with phonons up to 2182 cm⁻¹, and where such bonds swing, as in a molecular ion, this method can overstate four-phonon scattering. Hydrogen's zero-point motion is large, and its effect on the force constants is left out. In our test, r²SCAN gave LiH 1.5 times its measured conductivity, and NaH 3 times a pressed pellet's.", "A separate calculation of its harmonic spectrum, by frozen waves, found no imaginary mode at its own wavevectors."]}, "run_times": {"this_property": ["Drawing of randomly displaced supercells: 4 s on 4 vCPUs (AMD EPYC).", "r²SCAN single point, 36 runs: from 15 s (176 atoms, 4 k-points) to 47 s (220 atoms, 9 k-points) on 16 vCPUs (AMD EPYC), summing to 14 min.", "r²SCAN DFPT permittivity and Born charges with their ground state (44 atoms, 24 k-points, further k-points of its own for the field's response): 18 s on 16 vCPUs (AMD EPYC).", "phono3py and FourPhonon, phonon Boltzmann transport with three-phonon scattering and randomly sampled four-phonon processes, after a fit of force constants to given forces (44 atoms, 63 three-phonon q-points): 4.2 min on 16 vCPUs (AMD EPYC).", "Together these used 4.9 vCPU-hours."]}}